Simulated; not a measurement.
{"property": "how strain changes a point defect's energies", "host": "fcc Cu", "formula": "Cu", "defect": "Re on a site of Cu", "symbol": "Re_Cu", "method": "Plane-wave PAW DFT, in a supercell of 108 sites with 6×6×6 k-points, Methfessel–Paxton smearing of 0.2 eV and the defect's own symmetry, at 0 K and without vibrations, dispersion or spin–orbit coupling. It started on that site and was rattled and relaxed, and no other site was searched. PBEsol relaxed the atoms to 0.005 eV/Å without strain, and to 0.01 at each strain of the series. r²SCAN and RPBE each moved the atoms again, without strain. Each method has its own lattice and elastic constants, and its cutoff's middle is 390 eV in PBEsol, 450 eV in r²SCAN and 390 eV in RPBE. Each relaxed cell was searched for lower electronic states of that symmetry. A strained one starts from the unstrained structure and magnetic order, so another form may come lower under strain. Dipoles come from the stress less the perfect supercell's, averaged over the defect's own symmetry.", "known_error": "On about 4×4×4 k-points the main method (PBEsol, or RPBE in Fe, Co and Ni) missed 63 measured volumes of solutes and vacancies in elemental metals by just over 25% of their mean size on average, with every clear sign right, which narrowly fails a mark that was set beforehand. It was worst in iron and for both vacancies that were checked, whose contractions came out about twice the measured ones. No compound was checked. The series' departures from straight lines depend on the k-mesh, and are unsure.", "definitions": "Strain and stress are positive in tension. The conventional cell's a lies along x and its b in the plane of x and y, and tensors are listed as xx, yy, zz, yz, xz and xy. The elastic dipole is minus the formation energy's slope in the strain, with the atoms' chemical potentials fixed. The relaxation volume is that energy's slope in the pressure, where 1 Å³ is 6.24 meV/GPa. It's the crystal's change of volume at a fixed number of sites. An atom's listed neighbours are only its nearest, and may leave out bonds that are over about a tenth longer. Under biaxial strain the crystal is a film on the named plane with a free face, and under uniaxial stress a bar along the named direction with free sides, both by linear elasticity.", "notes": [], "host_crystal": {"space_group": "Fm-3m", "a_b_c_Å": {"PBEsol": [3.563, 3.563, 3.563], "r²SCAN": [3.576, 3.576, 3.576], "RPBE": [3.673, 3.673, 3.673]}, "volume_per_atom_Å3": {"PBEsol": 11.31, "r²SCAN": 11.43, "RPBE": 12.39}, "bulk_modulus_GPa": {"PBEsol": 168, "r²SCAN": 163, "RPBE": 124}, "elastic_constants_in_PBEsol_GPa": {"C11": 210, "C12": 148, "C44": 93}}, "structure_in_PBEsol": {"point_group_within_0.04_Å": "m-3m", "in_words": "One Re has 12 Cu at 2.55 Å, and lies on a site of Cu, which in the perfect crystal has 12 neighbours at a mean 2.52 Å.", "nearest_atoms_Å": ["Re 0.00 0.00 0.00", "Cu 1.80 1.80 0.00", "Cu 1.80 0.00 1.80", "Cu 1.80 0.00 -1.80", "Cu -1.80 1.80 0.00", "Cu -1.80 -1.80 0.00", "Cu 0.00 -1.80 -1.80", "Cu -1.80 0.00 1.80", "Cu 0.00 1.80 1.80", "Cu 0.00 -1.80 1.80", "Cu 1.80 -1.80 0.00", "Cu -1.80 0.00 -1.80", "Cu 0.00 1.80 -1.80"]}, "Bader_charges_and_volumes_in_PBEsol": "Re +0.05 e and 15.5 Å³", "elastic_dipole_eV": {"PBEsol": [4.6, 4.6, 4.6, 0.0, 0.0, 0.0], "r²SCAN": [4.6, 4.6, 4.6, 0.0, 0.0, 0.0], "RPBE": [2.8, 2.8, 2.8, 0.0, 0.0, 0.0]}, "relaxation_volume_Å3": {"PBEsol": 4.4, "r²SCAN": 4.5, "RPBE": 3.6}, "slopes_of_the_formation_energy": {"meV_per_%_of_biaxial_strain": {"(1 1 1)": {"PBEsol": -59, "r²SCAN": -59, "RPBE": -36}}, "meV_per_%_of_strain_under_uniaxial_stress": {"[1 0 0]": {"PBEsol": -8, "r²SCAN": -8, "RPBE": -5}}}, "agreement_of_the_methods": "Each of the defect's volumes and slopes has 3 methods. Of the 3 that aren't close to zero, they agree on every sign, and their range is a median 35% of the largest size.", "series_in_PBEsol": {"hydrostatic_pressure": {"volume_change_%": [-1.5, 0.0, 1.5], "pressure_GPa": [2.62, 0.0, -2.42], "defect": {"change_in_formation_energy_meV": [73, 0, -66], "mean_distance_from_Re_to_its_12_nearest_Cu_Å": [2.538, 2.548, 2.558]}}, "biaxial_strain_on_(1 1 1)": {"strain_%": [-2.0, -1.0, 0.0, 1.0, 2.0], "stress_GPa": [-7.39, -3.45, 0.0, 3.0, 5.59], "volume_change_per_unit_strain": 1.28, "defect": {"change_in_formation_energy_meV": [121, 59, 0, -58, -112], "mean_distance_from_Re_to_its_12_nearest_Cu_Å": [2.531, 2.539, 2.548, 2.557, 2.566]}}, "uniaxial_stress_along_[1 0 0]": {"strain_%": [-1.0, 0.0, 1.0], "stress_GPa": [-0.84, 0.0, 0.92], "volume_change_per_unit_strain": 0.17, "defect": {"change_in_formation_energy_meV": [4, 0, -11], "mean_distance_from_Re_to_its_12_nearest_Cu_Å": [2.547, 2.548, 2.549]}}}, "run_times": ["PBEsol relaxation, in the DFT code (108 atoms): 110 s on 16 vCPUs (AMD EPYC).", "PBEsol relaxation and search for lower states of the perfect supercell, in the DFT code (108 atoms): 97 s on 16 vCPUs (AMD EPYC).", "PBEsol relaxation and search for lower states, in the DFT code (108 atoms): 344 s on 16 vCPUs (AMD EPYC).", "PBEsol relaxations and searches for lower states under strain of the perfect supercell, in the DFT code, 3 runs (108 atoms): 188 to 778 s each on 16 vCPUs (AMD EPYC).", "PBEsol relaxations and searches for lower states under strain, in the DFT code, 3 runs (108 atoms): 795 to 2,538 s each on 16 vCPUs (AMD EPYC).", "r²SCAN relaxation and search for lower states of the perfect supercell, in the DFT code (108 atoms): 186 s on 16 vCPUs (AMD EPYC).", "r²SCAN relaxation and search for lower states, in the DFT code (108 atoms): 626 s on 16 vCPUs (AMD EPYC).", "RPBE relaxation and search for lower states of the perfect supercell, in the DFT code (108 atoms): 114 s on 16 vCPUs (AMD EPYC).", "RPBE relaxation and search for lower states, in the DFT code (108 atoms): 493 s on 16 vCPUs (AMD EPYC)."]}